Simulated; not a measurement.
{"formula": "ZrPd2Zn3", "space_group": "P4mm", "property": "Bader charges", "method": {"name": "r²SCAN, with Bader's analysis of the density", "program": "our DFT code", "known_error": "In our tests on over 100 crystals, our DFT code's and VASP's mean charges of an element differed by 0.01 e in the median, and by about 0.3 e at most, in perchlorates, where our DFT code's match a calculation with all the electrons."}, "notes": ["Sites are numbered by element in the order of the structure's list, and are given only where an element's atoms differ by 0.05 e or more.", "A Bader charge is not an oxidation state: in a salt it's usually smaller, and in an alloy it also counts how the atoms share the space.", "Our own script averages the atoms' charges, and gives any maximum of the density on a bond between two like atoms of a non-metal or metalloid to those atoms."], "caution": "Some of these results are doubtful; see the notes after them.", "structure": {"cell": {"a": 3.179, "c": 9.21}, "sites": [["Zr", "1a", 0, 0, 0], ["Pd", "1a", 0, 0, 0.3537], ["Pd", "1b", 0.5, 0.5, 0.8043], ["Zn", "1a", 0, 0, 0.6561], ["Zn", "1b", 0.5, 0.5, 0.2029], ["Zn", "1b", 0.5, 0.5, 0.5009]], "relaxed_in": "r²SCAN", "starting_structure": "a calculated one from the Open Quantum Materials Database"}, "values": {"mean_charges_e": null}, "ground_state": {"method": "r²SCAN", "program": "our DFT code", "energy_above_hull_meV_per_atom": 101, "magnetic_order": "ferromagnetic", "kind_of_order_is_decided_in_this_method": false}, "notes_on_the_results": {"notes": ["A run for this analysis departs from the ground state's: a moment differs by 0.55 μB. So one of the two isn't converged, or they are in different states. For that reason its figures, which follow, don't count as the crystal's values.", "Bader charges, in e, as each element's mean: Zr +1.31, Pd −0.82 and Zn +0.11.", "Where an element's atoms differ, their charges by site are: Pd1 −0.62, Pd2 −1.01, Zn1 +0.27, Zn2 −0.26 and Zn3 +0.31.", "The atoms' regions have mean volumes, in Å³, of: Zr 15.5, Pd 18.6 and Zn 13.4.", "The remaining notes are on the crystal's structure and ground state.", "The magnetic order is undecided, since the lowest states are too close to rank with confidence. DFT often gives a metal weak moments that the real one lacks, so this one's may not be real."]}, "run_times": {"this_property": ["Our DFT code, r²SCAN single point with Bader charges, 2 runs (6 atoms, 968 k-points, spin-polarised): 1.7 to 2.5 min each on 4 vCPUs."]}}